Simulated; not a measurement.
{"formula": "CoF2", "space_group": "Pbcn", "property": "effective masses", "method": {"name": "r²SCAN+U without spin–orbit coupling or phonons, as the bare bands' conductivity masses, averaged over each edge's carriers at 300 K", "program": "The DFT code and BoltzTraP2 26.3.1"}, "notes": ["A carrier's mass is the harmonic mean over directions.", "The distance to the next band is the least at one k-point, among the states within 0.1 eV of the edge.", "The moments are held in their order, which a real crystal may have lost at 300 K. Another order, even of nearly the same energy, can halve or double a heavy mass.", "Values are capped at 50 mₑ. A heavier mass is only rough, and the interpolation's noise can make it far too light.", "These masses can depend strongly on the U, and with the same U two codes differed by a quarter in one of our tests. Real carriers in such a crystal may hop as small polarons, which are left out.", "Coordinates of k are in the reciprocal axes of the conventional cell.", "The remaining notes are on the crystal's structure and ground state.", "In our tests on five chlorides and bromides, the gap in r²SCAN with a U was up to 1.5 eV too narrow. We have tested no fluoride, whose gap may be several eV too narrow.", "r²SCAN+U can choose the wrong magnetic order, or give one to a crystal that really has none."], "caution": "Some of these results are doubtful; see the notes after them.", "structure": {"cell": {"a": 4.527, "b": 5.775, "c": 5.301}, "sites": [["Co", "4c", 0, 0.1446, 0.25], ["F", "8d", 0.2316, 0.1199, 0.5829]], "relaxed_in": "r²SCAN+U (U = 2.3 eV on Co)", "starting_structure": "a calculated one from the Alexandria database"}, "values": {"electron_mass_mₑ": 34, "electron_masses_by_direction_mₑ": {"along c": 22, "along a": 34, "along b": "over 50"}, "electron_density_of_states_mass_mₑ": 19, "effective_density_of_conduction_states_at_300_K_per_cm3": 2e+21, "conduction_bottom_at": "Γ", "distance_to_the_next_conduction_band_of_its_spin_eV": 0.0, "hole_mass_mₑ": 7.0, "hole_masses_by_direction_mₑ": {"along b": 4.1, "along a": 8.6, "along c": 14}, "hole_density_of_states_mass_mₑ": 9.3, "effective_density_of_valence_states_at_300_K_per_cm3": 7.1e+20, "valence_top_at": "near k = (0.41, 0.5, 0.18)", "distance_to_the_next_valence_band_of_its_spin_eV": 0.0}, "ground_state": {"method": "r²SCAN+U", "program": "dft", "energy_above_hull_meV_per_atom": 14, "magnetic_order": "antiferromagnetic"}, "notes_on_the_results": {"notes": ["Electrons, whose edge lies at Γ: 22.5 mₑ along c, 34.0 along a and 68 along b, with a harmonic mean of 33.8. Their density-of-states mass, with all bands and valleys, is 18.7 mₑ. At the edge's own wavevector, the next band of its spin lies 0.13 eV higher. Among the states within 0.1 eV of the edge, that vertical distance falls to zero.", "The valence band comes within 0.02 eV of its top at a point near k = (0.4, 0.5, 0.18) too.", "The remaining notes are on the crystal's structure and ground state.", "The crystal lies 14 meV per atom above another structure of this formula, a measured one (COD 2103614) in space group P4_2/mnm."], "on_the_method": {"known_error": "We have no test on magnets or on bands as narrow as its electrons' and holes', whose masses depend strongly on the functional and the U, and whose real carriers often hop as small polarons."}}, "run_times": {"this_property": ["r²SCAN+U single point with band energies, 6 runs (12 atoms, 256 k-points, spin-polarised): from 7 s (bands at 12 k-points) to 36 s (bands at 320 k-points) on 16 vCPUs (AMD EPYC), summing to 2.0 min.", "BoltzTraP2, band interpolation and Boltzmann transport (12 atoms, 14 bands, 376 irreducible k-points): 15 s on 4 vCPUs (AMD EPYC).", "Together these used 34 vCPU-minutes."]}}